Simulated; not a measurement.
{"formula": "EuPdIn4", "space_group": "Cmcm", "property": "Mössbauer parameters", "of": {"nucleus": "151Eu"}, "method": {"name": "r²SCAN", "program": "dft", "known_error": "In our tests its isomer shifts missed 26 measured ones by 1.3 mm/s on average, of a range of 14."}, "notes": ["The parameters are for atoms at rest. Velocities are for the γ ray of 21.54 keV. The coupling is eQVzz, for the ground level's tabulated quadrupole moment Q of +903 mb (Stone, IAEA, INDC(NDS)-0833, 2021).", "The isomer shift is against EuF₃, from the density at the nucleus by a straight line that is fitted to the measured shifts of 26 sites. It spreads the shifts of Eu(II) about half as widely again as they are measured. For Eu(III) it has held only in oxides and a fluoride. Beside Cl and Br, r²SCAN left that ion partly divalent, and its shift 4 mm/s too low. We haven't compared this nucleus's calculated couplings with measured ones.", "Spin–orbit coupling is left out, which can move the gradients at and beside Eu and In. In our tests it moved some heavy elements' by next to nothing, and Bi's in Bi₂Se₃ by over half.", "The gradients are those of the magnetic state, whose order, uneven filling of the orbitals or slight distortion can give a site a gradient or an asymmetry that the structure's symmetry forbids.", "In a metal, Eu that is really trivalent or of intermediate valence can come out too nearly divalent, with a shift that is several mm/s too low.", "The remaining notes are on the crystal's structure and ground state.", "r²SCAN puts Eu's filled 4f levels too high, which narrows the gap of a compound of divalent Eu or closes it, and its volume can be 5% too small.", "r²SCAN can choose the wrong magnetic order in a metal."], "values": {"sites": {"Eu": {"isomer_shift_mm_per_s": -10.3, "quadrupole_coupling_mm_per_s": 10.47, "Vzz_1e21_V_per_m2": 8.33, "asymmetry": 0.13, "Vzz_axis": "along c"}}}, "structure": {"cell": {"a": 4.562, "b": 17.089, "c": 7.363}, "sites": [["Eu", "4c", 0, 0.3777, 0.25], ["Pd", "4c", 0, 0.7235, 0.25], ["In", "4a", 0, 0, 0], ["In", "4c", 0, 0.5679, 0.25], ["In", "8f", 0, 0.1839, 0.0478]], "relaxed_in": "r²SCAN", "starting_structure": "a calculated one from the Materials Project"}, "ground_state": {"method": "r²SCAN", "program": "dft", "energy_above_hull_meV_per_atom": 0, "magnetic_order": "antiferromagnetic"}, "notes_on_the_results": {"notes": ["No hyperfine field is given, since in our tests at Eu and Gd its contact part was 3 to 8 times the whole measured field."]}, "run_times": {"this_property": ["r²SCAN single point with electric field gradients (24 atoms, 392 k-points, spin-polarised): 2.4 min on 32 vCPUs (AMD EPYC).", "r²SCAN single point with electric field gradients (24 atoms, 180 k-points, spin-polarised): 2.1 min on 16 vCPUs (AMD EPYC).", "Together these used 1.8 vCPU-hours."]}}